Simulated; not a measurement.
{"material": "Au₅Sn with Fe on 4 of 20 Au sites and In on 2 of 4 Sn sites", "family": "alloyed compounds of solder joints and wire bonds", "design": {"compound": "Au5Sn", "pad_additive": "Fe", "pad_percent": 20, "solder_additive": "In", "solder_percent": 50}, "formula": "Au8Fe2SnIn", "started_from": "a measured structure of the plain compound (Osada et al., Transactions of the Japan Institute of Metals, 1974; Crystallography Open Database 1510571)", "space_group_of_that_start": "R32", "method": "r²SCAN, at 0 K, with the cell and atoms relaxed and without spin–orbit coupling", "check_against_measurements": {"summary": "For plain compounds the change of volume passed its check against diffraction, where differences between two missed by 1.6 percentage points (root mean square, 106 crystals), or 2.1 for those of Fe and Co (19). So did an additive's effect on it in alloys without Fe or Co, missing by 0.8 in 10 series. The heat was compared with calorimetry on 52 crystals, and on 11 additions, whose effects it missed by 3.7 kJ for each mole of atoms, against a bar of 2.5, and the energy above rivals is unchecked.", "properties": {"change of volume": {"bar": "missed, with an error in an additive's effect of 1.01 percentage points in alloys with Fe or Co, the only ones that missed, against a bar of 1 and 1.7 for predicting no change", "least_change_taken_as_resolved": "2.2 percentage points"}, "heat of reaction": {"bar": "missed, with an error in a change of 11 kJ for each mole of atoms, against a bar of 8 and 27 for predicting no change", "least_change_taken_as_resolved": "11.1 kJ/mol of atoms"}}}, "warnings": "The compound is in the lowest of the ordered structures that were tried, which isn't always the one that is known, and it may form only when hot or under pressure. Most measured compounds of Cu, Ni, Fe and Co give out more heat than is calculated, so a positive heat needn't mean that one doesn't form. The rivals are the elements and a list of binary compounds, calculated in the same way, with no solid solutions or ternary compounds. Phonons aren't tested.", "volume_change_on_forming_from_the_solid_elements_percent": -3.3, "heat_of_formation_kJ_per_mole_of_atoms": 1.0, "energy_above_its_rivals_kJ_per_mole_of_atoms": 8.7, "rivals_lowest_mixture_by_shares_of_the_atoms": {"Au": 0.306, "Fe": 0.167, "Au10In3": 0.361, "AuSn": 0.167}, "largest_move_of_an_atom_on_relaxing_angstrom": 0.29, "largest_strain_of_the_cells_shape_percent": 0.6, "passes_the_test_of_stability": false, "test_of_stability": "On relaxing, no atom moves by over 0.6 Å and the cell's shape strains by at most 12%. The crystal also lies at most 5 kJ for each mole of atoms above its rivals, or, if the compound without additives already lies above its own rivals, at most 5 kJ more than that.", "volume_cubic_angstrom_per_atom": 17.541, "density_g_per_cm3": 15.154, "structure_before_relaxing": {"cell_angstrom": [[7.5134, 0.0, 0.0], [0.7253, 7.4783, 0.0], [3.3941, 3.0808, 7.4493]], "symbols": ["Au", "Au", "Au", "Au", "Au", "In", "Au", "Fe", "Au", "Au", "Au", "In", "Fe", "Au", "Fe", "Au", "Au", "Sn", "Au", "Au", "Au", "Au", "Fe", "Sn"], "fractional_positions": [[0.25395, 0.25395, 0.8307], [0.24605, 0.24605, 0.1693], [0.58685, 0.41315, 0.5], [0.33157, 0.66842, 0.66315], [0.58157, 0.41842, 0.83685], [0.75, 0.75, 0.5], [0.75395, 0.75395, 0.8307], [0.74605, 0.74605, 0.1693], [0.08685, 0.91315, 0.5], [0.83157, 0.16842, 0.66315], [0.08157, 0.91842, 0.83685], [0.25, 0.25, 0.5], [0.50395, 0.00395, 0.3307], [0.49605, 0.99605, 0.6693], [0.83685, 0.16315, -0.0], [0.58157, 0.41842, 0.16315], [0.83158, 0.16842, 0.33685], [-0.0, 0.5, -0.0], [0.00395, 0.50395, 0.3307], [0.99605, 0.49605, 0.6693], [0.33685, 0.66315, -0.0], [0.08158, 0.91842, 0.16315], [0.33158, 0.66842, 0.33685], [0.5, 0.0, -0.0]]}, "structure_after_relaxing": {"cell_angstrom": [[7.4938, 0.0094, 0.004], [0.7326, 7.5333, -0.0119], [3.3929, 3.0951, 7.4548]], "symbols": ["Au", "Au", "Au", "Au", "Au", "In", "Au", "Fe", "Au", "Au", "Au", "In", "Fe", "Au", "Fe", "Au", "Au", "Sn", "Au", "Au", "Au", "Au", "Fe", "Sn"], "fractional_positions": [[0.23482, 0.24815, 0.8449], [0.26231, 0.23489, 0.1813], [0.58777, 0.43337, 0.48674], [0.34412, 0.66728, 0.65621], [0.59575, 0.40331, 0.8448], [0.75368, 0.7474, 0.50685], [0.75323, 0.75378, 0.83112], [0.73062, 0.77229, 0.17447], [0.10231, 0.91193, 0.49716], [0.83065, 0.17016, 0.6582], [0.06397, 0.91818, 0.84821], [0.25144, 0.25401, 0.50002], [0.51725, -0.01728, 0.31837], [0.4887, 1.00264, 0.65604], [0.80999, 0.13076, 0.02423], [0.58153, 0.43244, 0.16876], [0.81767, 0.16439, 0.32396], [-0.00268, 0.49723, 0.00073], [0.00749, 0.50604, 0.32635], [1.01035, 0.49904, 0.65679], [0.33394, 0.66404, 0.00147], [0.06671, 0.91329, 0.17245], [0.36341, 0.69393, 0.32428], [0.49501, -0.00129, -0.00333]]}, "additives_sites": "One ordered arrangement, the lowest that the learned potential PET-MAD found on relaxing candidates. It also gave the starting volume.", "moments_from_a_parallel_start_bohr_magnetons": [0.01, 0.01, 0.01, 0.02, 0.01, -0.01, 0.01, 3.07, 0.01, -0.0, 0.02, -0.01, 3.09, 0.0, 3.13, 0.01, 0.01, -0.01, 0.01, 0.01, 0.0, 0.01, 3.12, -0.02], "run_times": ["search of arrangements with the learned potential PET-MAD (24 atoms): 199 s on 16 vCPUs (AMD EPYC).", "r²SCAN relaxation of the cell, 2 runs (24 atoms): 4,783 to 4,941 s each on 16 vCPUs (Intel Xeon).", "r²SCAN relaxation of the cell, 2 runs (24 atoms): 4,270 to 4,342 s each on 60 vCPUs (AMD EPYC)."]}